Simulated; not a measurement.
{"formula": "Lu5Ir4Ge10", "space_group": "P4/mbm", "property": "electric field gradients and quadrupole couplings", "method": {"name": "r²SCAN", "program": "dft", "known_error": "These runs use's own PAW data, which differ from the ground state's."}, "notes": ["The gradients are for atoms at rest. Vzz is the tensor's principal value of largest size. A coupling is the size of eQVzz/h, for the isotope's tabulated quadrupole moment Q (Stone, IAEA, INDC(NDS)-0833, 2021). A site's number counts its element's sites in the structure's order.", "Spin–orbit coupling is left out, which can move the gradients at and beside Lu and Ir. In our tests it moved some heavy elements' by next to nothing, and Bi's in Bi₂Se₃ by over half."], "caution": "Some of these results are doubtful; see the notes after them.", "values": {"sites": {"Lu1": {"Vzz_1e21_V_per_m2": 10.5, "asymmetry": 0.0, "isotope": "175Lu", "quadrupole_coupling_size_MHz": 885, "highest_NQR_line_MHz": 190}, "Lu2": {"Vzz_1e21_V_per_m2": 7.8, "asymmetry": 0.99, "isotope": "175Lu", "quadrupole_coupling_size_MHz": 659, "highest_NQR_line_MHz": 126}, "Lu3": {"Vzz_1e21_V_per_m2": 9.16, "asymmetry": 0.13, "isotope": "175Lu", "quadrupole_coupling_size_MHz": 773, "highest_NQR_line_MHz": 165}, "Ir": {"Vzz_1e21_V_per_m2": -9.53, "asymmetry": 0.67, "Vzz_axis": "at right angles to c", "isotope": "191Ir", "quadrupole_coupling_size_MHz": 188, "highest_NQR_line_MHz": 101}, "Ge1": {"Vzz_1e21_V_per_m2": -4.66, "asymmetry": 0.01, "isotope": "73Ge", "quadrupole_coupling_size_MHz": 22.1, "highest_NQR_line_MHz": 3.68}, "Ge2": {"Vzz_1e21_V_per_m2": -11.2, "asymmetry": 0.04, "isotope": "73Ge", "quadrupole_coupling_size_MHz": 53.0, "highest_NQR_line_MHz": 8.84}, "Ge3": {"Vzz_1e21_V_per_m2": 15.7, "asymmetry": 0.45, "isotope": "73Ge", "quadrupole_coupling_size_MHz": 74.2, "highest_NQR_line_MHz": 12.2}}}, "structure": {"cell": {"a": 12.857, "c": 4.25}, "sites": [["Lu", "2a", 0, 0, 0], ["Lu", "4h", 0.1159, 0.6159, 0.5], ["Lu", "4h", 0.3275, 0.8275, 0.5], ["Ir", "8i", 0.0189, 0.2462, 0], ["Ge", "4g", 0.4332, 0.9332, 0], ["Ge", "8i", 0.1651, 0.7999, 0], ["Ge", "8j", 0.0072, 0.1538, 0.5]], "relaxed_in": "r²SCAN", "starting_structure": "a calculated one from the Materials Project"}, "ground_state": {"method": "r²SCAN", "program": "dft", "energy_above_hull_meV_per_atom": 0, "magnetic_order": "none"}, "notes_on_the_results": {"notes": ["By Löwdin's projections in the DFT code, Ir's d orbitals hold 8.08 electrons, and dxy + dx²−y² − (dxz + dyz)/2 − dz² is −0.05, with z along the axis of Vzz. These counts move charge from anions to cations, so they compare only between sites with like neighbours, and to about 0.03 electron. A positive imbalance makes Vzz more positive, but uneven p orbitals, which aren't counted, often outweigh it.", "The gradient at Ir is less sure than the known error says.", "At Lu1, Lu2, Lu3, Ge1, Ge2 and Ge3, a coarser mesh of k-points may change the gradient by up to a quarter, or by 0.04 × 10²¹ V/m² where it is small.", "Where the asymmetry is near 1, Vzz's sign and axis say little."]}, "run_times": {"this_property": ["r²SCAN single point with electric field gradients (38 atoms, 144 k-points): 3.1 min on 4 vCPUs (Intel Xeon).", "r²SCAN single point with electric field gradients on a coarser k-mesh as a check (38 atoms, 80 k-points): 2.7 min on 4 vCPUs (Intel Xeon).", "r²SCAN single point (38 atoms, 126 k-points): 2.0 min on 16 vCPUs (Intel Xeon).", "Together these used 55 vCPU-minutes."]}}